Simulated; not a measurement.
{"formula": "YbNb(PO4)2", "space_group": "C2/m", "property": "Bader charges", "method": {"name": "r²SCAN, with Bader's analysis of the density", "program": "our DFT code", "known_error": "In our tests on over 100 crystals, our DFT code's and VASP's mean charges of an element differed by 0.01 e in the median, and by about 0.3 e at most, in perchlorates, where our DFT code's match a calculation with all the electrons."}, "notes": ["Sites are numbered by element in the order of the structure's list, and are given only where an element's atoms differ by 0.05 e or more.", "A Bader charge is not an oxidation state: in a salt it's usually smaller, and in an alloy it also counts how the atoms share the space.", "Our own script averages the atoms' charges, and gives any maximum of the density on a bond between two like atoms of a non-metal or metalloid to those atoms.", "The values leave out spin–orbit coupling.", "The remaining notes are on the crystal's structure and ground state.", "r²SCAN binds trivalent Yb too weakly, by about 0.6 eV for each Yb atom beyond its usual error, and divalent YbCl₂ by 0.4, in our tests against measurement. It also puts Yb's filled 4f levels too high, which narrows the gap of a compound of divalent Yb or closes it.", "r²SCAN can give a metal moments that are too large, or that the real one lacks, and can choose the wrong order."], "caution": "Some of these results are doubtful; see the notes after them.", "values": {"mean_charges_e": null}, "structure": {"cell": {"a": 8.088, "b": 5.359, "c": 7.082, "beta": 91.77}, "sites": [["Yb", "2a", 0, 0, 0], ["Nb", "2c", 0, 0, 0.5], ["P", "4i", 0.3598, 0, 0.7379], ["O", "4i", 0.2421, 0, 0.5623], ["O", "4i", 0.2743, 0, 0.9236], ["O", "8j", 0.032, 0.2607, 0.2746]], "relaxed_in": "r²SCAN", "starting_structure": "a calculated one from the Alexandria database"}, "ground_state": {"method": "r²SCAN", "program": "our DFT code", "energy_above_hull_meV_per_atom": 84, "magnetic_order": "ferrimagnetic", "kind_of_order_is_decided_in_this_method": false}, "notes_on_the_results": {"notes": ["A run for this analysis departs from the ground state's: a moment differs by 1.39 μB. So one of the two isn't converged, or they are in different states. For that reason its figures, which follow, don't count as the crystal's values.", "Bader charges, in e, as each element's mean: Yb +1.96, Nb +2.44, P +3.88 and O −1.52.", "Where an element's atoms differ, their charges by site are: O1 −1.47, O2 −1.56 and O3 −1.52.", "The atoms' regions have mean volumes, in Å³, of: Yb 14.3, Nb 11.3, P 2.8 and O 15.2.", "The remaining notes are on the crystal's structure and ground state.", "The magnetic order is undecided, since the lowest states are too close to rank with confidence.", "The ground state's Fermi level lies about 0.2 eV below a gap of about 0.3 eV, with 1 hole between them for every 12 atoms.", "With an open 4f shell on Yb, the crystal may really have a gap: in our tests r²SCAN left none in NaYbS₂, to which HSE06 gave 2.2 eV."]}, "run_times": {"this_property": ["Our DFT code, r²SCAN single point with Bader charges (12 atoms, 576 k-points, spin-polarised): 2.1 min on 16 vCPUs (Intel Xeon)."]}}